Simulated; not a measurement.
{"formula": "Rh2CuAl4", "space_group": "P4/mmm", "property": "orbital make-up of the electronic states", "method": {"name": "r²SCAN, with Löwdin's projections of the states", "program": "our DFT code", "known_error": "In our tests on 61 crystals, our DFT code and VASP agreed within 0.05 eV on a centre and 1 point on a share nine times in ten, but another choice of orbitals often changes a share by 10 to 60% of itself, and typically moves a centre by 0.1 eV, or by 0.3 for an early metal's d and 0.7 for a metal's p."}, "notes": ["Our DFT code projects the states on free atoms' orbitals, made orthogonal by Löwdin's method, and our own script averages over energy, so counts and shares are approximate.", "A shell's centre is the mean energy of the middle 80% of its filled states, over all its element's atoms, and its marks are the means around their 10% and 90% points. Its count includes its share of the bonds, so a formally empty shell has one too.", "Energies are from the Fermi level, and states are counted down to −12 eV, or −17 for Al 3p. A shell may have gaps between its marks, so its centre is a mean and needn't be a level. Weight in a distant band can pull a mark far out, and the centre too.", "Densities of states are of both spins, and are converged to about 5%, except beside narrow peaks and in dips. Those at the Fermi level are averaged over about 0.1 eV, so beside a steep edge they take in its tail.", "The rest of the states lies in shells that aren't named, such as most elements' outer s, or in no orbital, as between the atoms. Most metals' empty p shells aren't projected on, so their neighbours' counts and shares take in part of that weight."], "values": {"filled_shells": {"Rh 4d": {"electrons_per_atom": 8.6, "centre_eV": -3.16, "lower_mark_eV": -5.3, "upper_mark_eV": -1.5}, "Cu 3d": {"electrons_per_atom": 9.7, "centre_eV": -3.93, "lower_mark_eV": -5.2, "upper_mark_eV": -2.7}, "Al 3p": {"electrons_per_atom": 2.1, "centre_eV": -4.05, "lower_mark_eV": -7.8, "upper_mark_eV": -0.7}}, "states_at_the_fermi_level_per_eV_per_atom": 0.4, "mean_states_per_eV_per_atom_in_ranges_from_the_fermi_level": {"−1.5 to 0 eV": 0.39, "−0.3 to 0 eV": 0.41, "0 to 0.3 eV": 0.39, "0 to 1.5 eV": 0.32}, "shares_at_the_fermi_level_percent": {"Al 3p": 47, "Rh 4d": 33, "Cu 3d": 5, "the rest": 15}, "states_at_the_fermi_level_per_eV_per_atom_of_its_element": {"Rh 4d": 0.46, "Cu 3d": 0.13, "Al 3p": 0.33}}, "structure": {"cell": {"a": 4.161, "c": 5.896}, "sites": [["Rh", "1a", 0, 0, 0], ["Rh", "1d", 0.5, 0.5, 0.5], ["Cu", "1b", 0, 0, 0.5], ["Al", "4i", 0, 0.5, 0.2406]], "relaxed_in": "r²SCAN", "starting_structure": "a calculated one from the Alexandria database"}, "ground_state": {"method": "r²SCAN", "program": "our DFT code", "energy_above_hull_meV_per_atom": 107, "magnetic_order": "none"}, "notes_on_the_results": {"notes": ["Within 1.5 eV of the Fermi level the density of states, per eV and atom and averaged over about 0.1 eV, is highest (0.46) at −0.35 eV. Within 1.5 eV of the Fermi level it is lowest (0.20) at the upper end of that range."]}, "run_times": {"this_property": ["Our DFT code, r²SCAN single point with density of states (7 atoms, 486 k-points, 2,816-point k-mesh for the density of states): 26 s on 4 vCPUs (AMD EPYC)."]}}